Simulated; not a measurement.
{"formula": "La4Cu2Ag5", "space_group": "P2/m", "property": "orbital make-up of the electronic states", "method": {"name": "r²SCAN, with Löwdin's projections of the states", "program": "our DFT code", "known_error": "In our tests on 61 crystals, our DFT code and VASP agreed within 0.05 eV on a centre and 1 point on a share nine times in ten, but another choice of orbitals often changes a share by 10 to 60% of itself, and typically moves a centre by 0.1 eV, or by 0.3 for an early metal's d and 0.7 for a metal's p."}, "notes": ["Our DFT code projects the states on free atoms' orbitals, made orthogonal by Löwdin's method, and our own script averages over energy, so counts and shares are approximate.", "A shell's centre is the mean energy of the middle 80% of its filled states, over all its element's atoms, and its marks are the means around their 10% and 90% points. Its count includes its share of the bonds, so a formally empty shell has one too.", "Energies are from the Fermi level, and states are counted down to −12 eV, or −17 for La 5d. A shell may have gaps between its marks, so its centre is a mean and needn't be a level. Weight in a distant band can pull a mark far out, and the centre too.", "Densities of states are of both spins, and are converged to about 5%, except beside narrow peaks and in dips. Those at the Fermi level are averaged over about 0.1 eV, so beside a steep edge they take in its tail.", "The rest of the states lies in shells that aren't named, such as most elements' outer s, or in no orbital, as between the atoms. Most metals' empty p shells aren't projected on, so their neighbours' counts and shares take in part of that weight.", "The d shell of La is wide enough to take in part of the neighbours' states, so its weight in the filled states and at the Fermi level can be too high.", "The f shell of La is empty in the free atom, so its count is mixed in from other states, and its weight in the filled states and at the Fermi level depends much on the projection."], "values": {"filled_shells": {"La 5d": {"electrons_per_atom": 2.3, "centre_eV": -2.04, "lower_mark_eV": -5.3, "upper_mark_eV": -0.2}, "La 4f": {"electrons_per_atom": 0.1, "centre_eV": -1.93, "lower_mark_eV": -5.4, "upper_mark_eV": -0.1}, "Cu 3d": {"electrons_per_atom": 9.7, "centre_eV": -3.17, "lower_mark_eV": -3.9, "upper_mark_eV": -2.6}, "Ag 4d": {"electrons_per_atom": 9.7, "centre_eV": -5.28, "lower_mark_eV": -5.8, "upper_mark_eV": -4.5}}, "states_at_the_fermi_level_per_eV_per_atom": 0.73, "mean_states_per_eV_per_atom_in_ranges_from_the_fermi_level": {"−1.5 to 0 eV": 0.46, "−0.3 to 0 eV": 0.75, "0 to 0.3 eV": 0.75, "0 to 1.5 eV": 1.02}, "shares_at_the_fermi_level_percent": {"La 5d": 62, "La 4f": 7, "Ag 4d": 3, "Cu 3d": 2, "the rest": 27}, "states_at_the_fermi_level_per_eV_per_atom_of_its_element": {"La 5d": 1.25, "La 4f": 0.13, "Cu 3d": 0.08, "Ag 4d": 0.041}}, "structure": {"cell": {"a": 7.56, "b": 4.088, "c": 8.775, "beta": 90.01}, "sites": [["La", "2m", 0.2503, 0, 0.6146], ["La", "2m", 0.2853, 0, 0.1449], ["Cu", "2n", 0.4331, 0.5, 0.3754], ["Ag", "1b", 0, 0.5, 0], ["Ag", "2n", 0.0801, 0.5, 0.3537], ["Ag", "2n", 0.3672, 0.5, 0.8764]], "relaxed_in": "r²SCAN", "starting_structure": "a calculated one from the Alexandria database"}, "ground_state": {"method": "r²SCAN", "program": "our DFT code", "energy_above_hull_meV_per_atom": 56, "magnetic_order": "none"}, "notes_on_the_results": {"notes": ["Within 1.5 eV of the Fermi level the density of states, per eV and atom and averaged over about 0.1 eV, is highest (1.34) at +0.70 eV. Within 1.5 eV of the Fermi level it is lowest (0.27) at −0.65 eV."]}, "run_times": {"this_property": ["Our DFT code, r²SCAN single point with density of states (11 atoms, 180 k-points, 1,152-point k-mesh for the density of states): 58 s on 16 vCPUs (AMD EPYC)."]}}